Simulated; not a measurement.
{"formula": "Sn3B4O9", "space_group": "P2_1/c", "property": "band gap", "method": {"name": "HSE06, without phonons or spin–orbit coupling, but for the values that name the coupling", "program": "dft", "known_error": "In our tests on 31 oxides and halides of Zn, Cd, Ga, In, Ge, Sn or Sb, HSE06's gap was nearly always narrower than the measured one, by 0.55 eV on average."}, "notes": ["HSE06's band edges were sought on its k-mesh, at points where the ground state's bands lie at or near their edges, and where its own levels pointed to a narrower gap. So a place that symmetry doesn't fix is usually taken from those bands, and is only rough.", "The change that spin–orbit coupling makes to the gap is from HSE06 made self-consistent with it.", "Coordinates of k are in the reciprocal axes of the conventional cell."], "values": {"band_gap_eV": 3.69, "gap_type": "indirect, but nearly direct", "valence_top_at": "Γ", "conduction_bottom_at": "near k = (0.09, 0, 0)", "least_direct_gap_eV": 3.71, "least_direct_gap_at": "Γ", "band_gap_with_spin_orbit_eV": 3.68, "least_direct_gap_with_spin_orbit_eV": 3.7}, "structure": {"cell": {"a": 7.689, "b": 12.157, "c": 10.762, "beta": 122.63}, "sites": [["Sn", "4e", 0.0258, 0.1465, 0.3688], ["Sn", "4e", 0.2985, 0.1126, 0.8426], ["Sn", "4e", 0.3503, 0.6676, 0.9501], ["B", "4e", 0.0415, 0.2107, 0.1126], ["B", "4e", 0.2427, 0.0415, 0.1538], ["B", "4e", 0.2967, 0.6733, 0.6441], ["B", "4e", 0.3793, 0.2196, 0.1251], ["O", "4e", 0.0475, 0.7423, 0.8078], ["O", "4e", 0.0828, 0.0951, 0.151], ["O", "4e", 0.0926, 0.7294, 0.548], ["O", "4e", 0.2402, 0.2305, 0.6647], ["O", "4e", 0.2677, 0.5667, 0.6882], ["O", "4e", 0.3027, 0.2481, 0.4699], ["O", "4e", 0.378, 0.0995, 0.1328], ["O", "4e", 0.4014, 0.6761, 0.5663], ["O", "4e", 0.4068, 0.7388, 0.7863]], "relaxed_in": "r²SCAN", "starting_structure": "a calculated one from the Open Quantum Materials Database"}, "ground_state": {"method": "r²SCAN", "program": "dft", "energy_above_hull_meV_per_atom": 0, "band_gap_eV": 3.12, "band_gap_with_spin_orbit_eV": 3.11, "magnetic_order": "none"}, "notes_on_the_results": {"notes": ["At their nearest, the two edges' k-points lie 0.09 Å⁻¹ apart."]}, "run_times": {"this_property": ["HSE06 single point with band energies, 2 runs (64 atoms): 22 s (6 k-points, bands at 1 k-point) and 45 s (8 k-points, bands at 5 k-points) on 32 vCPUs (AMD EPYC).", "HSE06+SOC single point with band energies (64 atoms, 6 k-points, bands at 1 k-point): 4.6 min on 32 vCPUs (Intel Xeon).", "Together these used 3.0 vCPU-hours."]}}